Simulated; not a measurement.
{"formula": "MgGeTe2", "space_group": "R-3m", "property": "point defect", "of": {"defect": "Ge on Te's site"}, "method": {"name": "r²SCAN+rVV10 supercell at one k-point, searched from several starting structures in PBEsol, corrected for its size, and set against HSE06's band edges", "program": "VASP 6.6.1, with our DFT code for the band edges and the permittivity, and pydefect 0.10.1 for the correction"}, "notes": ["Only the nearest neighbours are listed, so longer bonds may be left out."], "caution": "Some of these results are doubtful; see the notes after them.", "values": {"host_band_gap_eV": 0.63, "stable_charges": [-1, -2], "further_charges_may_be_stable": true, "transition_levels": [{"charges": "-1/-2", "above_valence_band_eV": null, "below_conduction_band_eV": null}], "formation_energy_with_fermi_level_at_valence_band_top_eV": {"-1": null, "-2": 2.11}, "formation_energy_with_fermi_level_in_mid_gap_eV": 1.48, "growth_for_these_energies": {"favours_the_defect": "most", "chemical_potentials_from_elements_at_0_K_eV": {"Ge": 0.0, "Te": -0.14}, "in_equilibrium_with": ["the phases into which the crystal would decompose, in its place", "elemental Ge", "solid GeTe from Alexandria"]}, "opposite_growth": {"chemical_potentials_from_elements_at_0_K_eV": {"Ge": -0.05, "Te": -0.09}, "in_equilibrium_with": ["the phases into which the crystal would decompose, in its place", "solid GeTe from Alexandria", "solid MgTe from the Materials Project", "solid MgTe₂ from the Materials Project"], "adds_to_formation_energy_eV": 0.1}}, "structure": {"cell": {"a": 4.226, "c": 20.531}, "sites": [["Mg", "3a", 0, 0, 0], ["Ge", "3b", 0, 0, 0.5], ["Te", "6c", 0, 0, 0.2508]], "relaxed_in": "r²SCAN+rVV10", "starting_structure": "a calculated one from the Alexandria database"}, "ground_state": {"method": "r²SCAN+rVV10", "program": "our DFT code", "energy_above_hull_meV_per_atom": 80, "magnetic_order": "none"}, "notes_on_the_results": {"notes": ["Charges from 0 to −2 were calculated, in a supercell of 48 atoms whose images lie 11.1 Å apart. There, at one mean-value k-point, away from Γ, VASP relaxed eight defect structures with PBEsol, and then, with r²SCAN+rVV10, the best at each charge that the defect held. A relaxation stops, often at its first step in the second functional, once it is predicted to gain under 4 meV more in the first or 8 meV in the second, and that gain is counted. One that runs out of steps may have up to 50 meV left. The size correction (after Kumagai and Oba) uses a static permittivity of 61 to over 200 by axis.", "Aligned by the mean electrostatic potential, HSE06's valence-band top lies 0.19 eV below r²SCAN+rVV10's, and its conduction-band bottom 0.02 eV above r²SCAN+rVV10's, whose gap is 0.42 eV with the supercell's settings. These values leave out spin–orbit coupling, which narrows the ground state's gap by 0.07 eV. Unless it is said below, a deep level stays put while those edges move, so its depth changes by that edge's shift.", "The level (−1/−2) isn't settled: at a charge of −1, not every starting structure settled in the search for a distortion that traps its hole. It isn't known whether the defect can turn positive.", "At a charge of −2, it has 3 Ge at 2.53 to 2.56 Å and 3 Mg at 2.80 Å, where Te had 3 Mg at 2.97 Å and 3 Ge at 2.99 Å.", "These energies put the crystal 80 meV per atom above its competing phases of other formulas, so it is taken as level with them, which narrows the chemical potentials' range or fixes them.", "These further numbers aren't settled. With a calculated band mass of 0.87 free-electron masses, a hydrogen-like model would bind the hole at a charge of −1 by under 0.01 eV.", "Whether a charge more positive than −1 is stable isn't known, since that turns on an energy that this method can't give.", "These numbers aren't settled, and are only for information. With the Fermi level at the valence-band top, the formation energy came out at 2.10 eV or less at a charge of 0 and 2.11 eV or less at −1. A bound isn't a run's energy, but that of the next charge with a weakly bound carrier added.", "No growth is in equilibrium with so unstable a crystal. Its own atoms' chemical potentials are on average 0.08 eV higher than those that are used, and one element's may be many times that, which would shift the formation energies, but not the levels.", "The remaining notes are on the crystal's structure and ground state.", "In r²SCAN+rVV10, a gap as narrow as this crystal's is often half the real one, or less."], "on_the_method": {"known_error": "This sort of defect wasn't checked systematically, but donors' levels deeper than 0.1 eV were 0.4 eV from measured ones on average, and anion vacancies' 0.6 eV; formation energies were 0.5 eV off for Schottky and Frenkel pairs, nearly all in halides, and a like calculation of neutral oxygen vacancies was 0.8 eV off."}}, "run_times": {"this_property": ["Our DFT code, r²SCAN single point, 2 runs (4 atoms): 5 s (108 k-points) and 5 s (392 k-points) on 4 vCPUs (AMD EPYC).", "Our DFT code, r²SCAN single point with band energies, 5 runs (4 atoms): from 5 s (242 k-points, bands at 19 k-points) to 9 s (242 k-points, bands at 150 k-points) on 4 vCPUs, summing to 33 s.", "Our DFT code, HSE06 single point with band energies (4 atoms, 196 k-points, bands at 7 k-points): 70 s on 16 vCPUs (Intel Xeon).", "Our DFT code, r²SCAN DFPT Γ-point phonons, permittivity and Born charges with their ground state (4 atoms, 196 k-points, 784-point k-mesh for the density and further k-points of its own for the field's response): 92 s on 4 vCPUs (Intel Xeon).", "Our DFT code, r²SCAN DFPT Γ-point phonons with their ground state (4 atoms, 500 k-points): 17 s on 16 vCPUs (Intel Xeon).", "pydefect, finite-size charge corrections, 6 runs: 2 to 3 s each on 4 vCPUs (AMD EPYC), summing to 16 s.", "Its runs, timed or not, include those on the perfect crystal, and any on an element, but not those behind its hull of competing phases."]}}